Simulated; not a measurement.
{"material": "amorphous Si₀.₉La₀.₁O₁.₄₂N₀.₃₅ on GaAs", "family": "amorphous insulators on silicon, germanium and other cubic channels", "design": {"channel": "GaAs", "host": "Si", "guest": "La", "share": 0.1, "nitrogen": 0.2}, "what": "one cell of amorphous Si₀.₉La₀.₁O₁.₄₂N₀.₃₅", "formula": "La4N14O57Si36", "method": "Quenched from the melt with the learned potential PET-MAD, which also gave the vibrations, and relaxed with its cell in r²SCAN (our DFT code). The gap with vibrations is from one snapshot, so its difference from the gap at rest is noisy. A gap is at Γ. It passes over one filled level for every 20 anions, and up to as many empty ones that are spread over fewer than ten atoms. The optical permittivity is from r²SCAN in VASP.", "check_against_measurements": {"summary": "This method failed its check, against internal photoemission from one group on 12 channels and photoemission from seven groups on silicon. Between channels, a change in the insulator's conduction edge over the channel's valence edge was 0.68 eV off (root mean square), where 0.5 was allowed and predicting no change gives 0.70. A change of insulator was 0.69 eV off for electrons, against 0.64, and 0.87 for holes, against 0.92. Without silica, both were about twice as far off as predicting no change. Against internal photoemission, the conduction edges of insulators other than silica lay 0.5 eV too low on silicon, on average, and 0.5 eV too high on germanium. Barriers for holes were 0.7 eV too high on average, and Al₂O₃'s and HfO₂'s on silicon 0.9 to 2.3 eV too high. Nine of the alloy channels weren't compared, SiGe among them. The channel's gap, which the barrier for electrons subtracts, is unchecked, as are the density, the permittivity and the bonds.", "properties": {}}, "caveats": ["By our own rule, a cell is partly crystallised if its cations' strongest Bragg peak is over half a perfect crystal's. Glassy ones have 0.15 to 0.4 of it, and some lie between.", "The hybrid's gaps of these glasses can miss those of real films by about 2 eV either way. Silica's is 9.9 eV against a measured 8.9 (Afanas'ev and Stesmans, 2000)."], "quench_ps": 14.1, "partly_crystallised": false, "density_g_cm3": 2.827, "optical_permittivity_zz": 2.622, "gap_ev": {"r2scan": 4.63, "hse06": 5.552, "dielectric_dependent_pbe0": 7.535, "dielectric_dependent_pbe0_with_vibrations": 6.883}, "cations": {"La": {"anions_around": 6.5, "median_bond_angstrom": 2.584}, "Si": {"anions_around": 3.972, "median_bond_angstrom": 1.637}}, "largest_force_left_ev_angstrom": 0.045, "structure_from_learned_potential": {"lattice_angstrom": [[11.64, 0.0, 0.0], [0.0, 11.64, 0.0], [0.0, 0.0, 11.64]], "sites_fractional": [["O", 0.3714, 0.178, 0.2933], ["O", 0.9821, 0.3712, 0.2847], ["O", 0.6223, 0.7996, 0.0741], ["O", 0.6129, 0.2131, 0.4179], ["Si", 0.1287, 0.0437, 0.5804], ["Si", 0.7213, 0.4994, 0.5169], ["Si", 0.562, 0.7183, 0.1684], ["Si", 0.739, 0.8739, 0.0513], ["O", 0.2904, 0.5735, 0.9679], ["O", 0.1296, 0.7272, 0.4717], ["N", 0.3526, 0.2536, 0.8979], ["Si", 0.6854, 0.1294, 0.9647], ["O", 0.4638, 0.6538, 0.0884], ["O", 0.912, 0.8031, 0.5316], ["O", 0.2097, 0.1447, 0.5352], ["Si", 0.9045, 0.2815, 0.9072], ["Si", 0.5833, 0.3344, 0.3664], ["O", 0.2029, 0.7045, 0.1843], ["O", 0.3269, 0.782, 0.3968], ["Si", 0.9018, 0.859, 0.2494], ["O", 0.8907, 0.1867, 0.1971], ["Si", 0.812, 0.649, 0.9239], ["O", 0.9318, 0.9736, 0.8236], ["Si", 0.4715, 0.4204, 0.5752], ["O", 0.3514, 0.0149, 0.9226], ["O", 0.1603, 0.8901, 0.3085], ["Si", 0.1897, 0.5691, 0.1993], ["O", 0.4918, 0.5428, 0.8838], ["O", 0.6749, 0.4324, 0.8048], ["N", 0.5193, 0.7829, 0.2885], ["O", 0.1217, 0.0526, 0.7201], ["O", 0.7796, 0.217, 0.9087], ["N", 0.7609, 0.9837, 0.5113], ["Si", 0.006, 0.4893, 0.0085], ["O", 0.1701, 0.5203, 0.553], ["O", 0.872, 0.7455, 0.3249], ["N", 0.2426, 0.6489, 0.7465], ["O", 0.8047, 0.4451, 0.6152], ["O", 0.0865, 0.5129, 0.8952], ["Si", 0.0389, 0.0621, 0.8307], ["Si", 0.6321, 0.3239, 0.1177], ["Si", 0.9663, 0.5012, 0.3223], ["O", 0.3692, 0.9588, 0.2374], ["Si", 0.2297, 0.9504, 0.9483], ["O", 0.5549, 0.008, 0.6508], ["O", 0.1919, 0.9246, 0.5353], ["O", 0.4094, 0.7473, 0.8804], ["N", 0.955, 0.5698, 0.456], ["Si", 0.6131, 0.4846, 0.9171], ["N", 0.6913, 0.4387, 0.3807], ["Si", 0.4182, 0.6342, 0.9605], ["Si", 0.2137, 0.544, 0.8547], ["Si", 0.7301, 0.5069, 0.2513], ["O", 0.1189, 0.2493, 0.1586], ["N", 0.7321, 0.9919, 0.9584], ["O", 0.0918, 0.5153, 0.116], ["O", 0.389, 0.5382, 0.5824], ["Si", 0.474, 0.9057, 0.5932], ["La", 0.2954, 0.3061, 0.145], ["O", 0.3791, 0.8368, 0.6726], ["Si", 0.8012, 0.4664, 0.7531], ["Si", 0.6784, 0.9364, 0.6162], ["Si", 0.353, 0.3254, 0.778], ["O", 0.4672, 0.3802, 0.4385], ["N", 0.8095, 0.7938, 0.9392], ["O", 0.5568, 0.1318, 0.9075], ["Si", 0.8086, 0.9164, 0.8543], ["O", 0.9253, 0.9537, 0.3534], ["N", 0.7946, 0.9122, 0.1756], ["O", 0.8263, 0.5998, 0.7912], ["Si", 0.2026, 0.8376, 0.4299], ["Si", 0.0969, 0.5966, 0.465], ["O", 0.5896, 0.8192, 0.5831], ["O", 0.6682, 0.1925, 0.0921], ["La", 0.4023, 0.1569, 0.4929], ["O", 0.0116, 0.8304, 0.1653], ["O", 0.4167, 0.1395, 0.0873], ["O", 0.7362, 0.4061, 0.1554], ["Si", 0.4375, 0.0804, 0.2165], ["Si", 0.4218, 0.1347, 0.9443], ["Si", 0.9839, 0.281, 0.1682], ["La", 0.5386, 0.6704, 0.4523], ["Si", 0.3135, 0.7759, 0.7813], ["Si", 0.8972, 0.9407, 0.4935], ["O", 0.9937, 0.0266, 0.5463], ["O", 0.8617, 0.5504, 0.2478], ["N", 0.4321, 0.3129, 0.6597], ["O", 0.9945, 0.1912, 0.8535], ["Si", 0.1492, 0.834, 0.1803], ["O", 0.567, 0.0519, 0.2421], ["N", 0.2621, 0.4379, 0.762], ["Si", 0.4223, 0.8773, 0.3382], ["N", 0.7361, 0.6397, 0.4884], ["N", 0.9548, 0.3514, 0.0302], ["O", 0.5944, 0.487, 0.5816], ["O", 0.7414, 0.8999, 0.7343], ["La", 0.749, 0.0846, 0.3002], ["O", 0.6941, 0.5844, 0.9707], ["O", 0.22, 0.8549, 0.846], ["O", 0.2168, 0.8934, 0.0749], ["O", 0.2984, 0.4915, 0.2152], ["Si", 0.2673, 0.5385, 0.6521], ["O", 0.1204, 0.0338, 0.9396], ["O", 0.5452, 0.3322, 0.2285], ["Si", 0.8645, 0.6948, 0.4546], ["O", 0.8947, 0.3843, 0.8125], ["O", 0.1089, 0.5527, 0.3237], ["O", 0.5756, 0.3831, 0.006], ["O", 0.6393, 0.6092, 0.224], ["O", 0.9114, 0.5901, 0.0022], ["N", 0.4411, 0.9536, 0.4623]]}, "structure_after_r2scan": {"lattice_angstrom": [[11.939, -0.248, 0.251], [-0.248, 11.537, 0.065], [0.251, 0.065, 11.418]], "sites_fractional": [["O", 0.379, 0.1641, 0.2967], ["O", 0.974, 0.371, 0.2871], ["O", 0.6157, 0.7986, 0.0767], ["O", 0.6056, 0.2045, 0.4134], ["Si", 0.1296, 0.0513, 0.5733], ["Si", 0.717, 0.4949, 0.5143], ["Si", 0.5592, 0.706, 0.1703], ["Si", 0.7356, 0.8694, 0.0559], ["O", 0.2935, 0.5587, 0.9701], ["O", 0.1175, 0.729, 0.4882], ["N", 0.3586, 0.2561, 0.9086], ["Si", 0.6853, 0.1308, 0.9646], ["O", 0.4676, 0.6349, 0.0901], ["O", 0.9038, 0.8097, 0.5349], ["O", 0.2112, 0.153, 0.5198], ["Si", 0.9054, 0.2861, 0.9049], ["Si", 0.5815, 0.3289, 0.3647], ["O", 0.2013, 0.7083, 0.1784], ["O", 0.3134, 0.7773, 0.4045], ["Si", 0.9085, 0.8588, 0.2449], ["O", 0.8869, 0.1838, 0.1933], ["Si", 0.8107, 0.6524, 0.9157], ["O", 0.9374, 0.9818, 0.8313], ["Si", 0.4679, 0.4164, 0.5738], ["O", 0.354, 0.0192, 0.9054], ["O", 0.1557, 0.8867, 0.3127], ["Si", 0.1785, 0.5707, 0.1949], ["O", 0.4947, 0.5455, 0.8753], ["O", 0.676, 0.4305, 0.8037], ["N", 0.5074, 0.762, 0.2937], ["O", 0.122, 0.0665, 0.7149], ["O", 0.7843, 0.2147, 0.9016], ["N", 0.7683, 0.9956, 0.5088], ["Si", 0.9977, 0.4982, 0.0087], ["O", 0.1699, 0.5209, 0.5545], ["O", 0.8981, 0.7422, 0.326], ["N", 0.2515, 0.6445, 0.7485], ["O", 0.7963, 0.4379, 0.6094], ["O", 0.0881, 0.5186, 0.8981], ["Si", 0.0443, 0.0722, 0.8331], ["Si", 0.6295, 0.3294, 0.1139], ["Si", 0.9628, 0.5022, 0.3249], ["O", 0.3728, 0.9444, 0.2424], ["Si", 0.2323, 0.9563, 0.9424], ["O", 0.5611, 0.0184, 0.6485], ["O", 0.1948, 0.9316, 0.5377], ["O", 0.403, 0.7465, 0.8927], ["N", 0.9525, 0.5673, 0.4636], ["Si", 0.6102, 0.4886, 0.9121], ["N", 0.6893, 0.4332, 0.3788], ["Si", 0.4184, 0.6259, 0.9622], ["Si", 0.2165, 0.5381, 0.8578], ["Si", 0.7317, 0.5081, 0.2497], ["O", 0.1113, 0.256, 0.1546], ["N", 0.7332, 0.995, 0.9686], ["O", 0.0693, 0.5331, 0.1224], ["O", 0.3879, 0.5321, 0.5769], ["Si", 0.4877, 0.905, 0.5996], ["La", 0.2914, 0.2928, 0.1515], ["O", 0.3903, 0.8373, 0.6814], ["Si", 0.8014, 0.4654, 0.7482], ["Si", 0.6851, 0.9524, 0.621], ["Si", 0.3499, 0.3233, 0.7831], ["O", 0.4671, 0.3716, 0.4377], ["N", 0.8058, 0.7977, 0.9354], ["O", 0.5614, 0.1322, 0.9061], ["Si", 0.812, 0.9278, 0.8596], ["O", 0.926, 0.959, 0.3463], ["N", 0.794, 0.8948, 0.1815], ["O", 0.8271, 0.6023, 0.7807], ["Si", 0.1958, 0.8368, 0.4363], ["Si", 0.092, 0.5949, 0.4725], ["O", 0.6035, 0.8263, 0.6004], ["O", 0.6662, 0.1994, 0.0895], ["La", 0.4031, 0.1456, 0.4973], ["O", 0.0182, 0.8418, 0.1557], ["O", 0.415, 0.127, 0.0866], ["O", 0.7338, 0.4129, 0.1465], ["Si", 0.442, 0.0683, 0.215], ["Si", 0.4274, 0.1352, 0.9423], ["Si", 0.9794, 0.2839, 0.1668], ["La", 0.5516, 0.6786, 0.4672], ["Si", 0.3168, 0.7734, 0.7887], ["Si", 0.8989, 0.9474, 0.4894], ["O", 0.9994, 0.0287, 0.5407], ["O", 0.862, 0.5495, 0.2515], ["N", 0.4271, 0.3065, 0.6612], ["O", 0.0011, 0.2007, 0.8579], ["Si", 0.1505, 0.8383, 0.1791], ["O", 0.5689, 0.0419, 0.2284], ["N", 0.2585, 0.4302, 0.7633], ["Si", 0.4185, 0.8609, 0.3435], ["N", 0.74, 0.637, 0.4862], ["N", 0.9493, 0.3569, 0.0301], ["O", 0.5893, 0.4859, 0.581], ["O", 0.7471, 0.9282, 0.7395], ["La", 0.7445, 0.077, 0.2966], ["O", 0.6912, 0.5887, 0.965], ["O", 0.2214, 0.8523, 0.8474], ["O", 0.2231, 0.9076, 0.0759], ["O", 0.2757, 0.4841, 0.2008], ["Si", 0.2672, 0.5341, 0.65], ["O", 0.1283, 0.04, 0.935], ["O", 0.5431, 0.3328, 0.2278], ["Si", 0.8701, 0.6943, 0.4586], ["O", 0.8947, 0.3892, 0.8067], ["O", 0.1058, 0.5546, 0.3282], ["O", 0.5695, 0.3867, 0.0056], ["O", 0.6466, 0.6102, 0.2229], ["O", 0.9055, 0.5944, 0.9926], ["N", 0.456, 0.9363, 0.4639]]}, "run_times": ["r²SCAN and HSE06 on the channel's crystal in our DFT code (8 atoms): 46 s on 16 vCPUs (Intel Xeon).", "melt, quench and vibrations of the glass with PET-MAD, 6 runs (111 atoms): 949 to 2,438 s each on 4 vCPUs (AMD EPYC, Intel Xeon).", "r²SCAN relaxation of the glass in our DFT code, 6 runs (111 atoms): 104 to 341 s each on 16 vCPUs (AMD EPYC, Intel Xeon).", "levels of the glass in our DFT code, once with HSE06 and twice with dielectric-dependent PBE0, 6 runs (111 atoms): 205 to 1,278 s each on 16 vCPUs (AMD EPYC, Intel Xeon).", "melt and quench of the insulator on the channel with PET-MAD, 10 runs (246 atoms): 539 to 1,378 s each on 16 vCPUs (AMD EPYC, Intel Xeon).", "r²SCAN relaxation of the stack in our DFT code, 10 runs (246 atoms): 223 to 538 s each on 16 vCPUs (AMD EPYC, Intel Xeon)."]}